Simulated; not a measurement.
{"formula": "TeO2", "space_group": "Pbca", "property": "point defect", "of": {"defect": "Sn on Te's site"}, "method": {"name": "r²SCAN+rVV10 supercell at one k-point, searched from several starting structures in PBEsol, relaxed in VASP, given its energies by single points in our DFT code, corrected for its size, and set against HSE06's band edges", "program": "VASP 6.6.1 for the supercells' structures, with our DFT code for their energies, our DFT code for the band edges and the permittivity, and pydefect 0.10.1 for the correction", "known_error": "This sort of defect wasn't checked systematically, but donors' levels deeper than 0.1 eV were 0.4 eV from measured ones on average, and anion vacancies' 0.6 eV; formation energies were 0.5 eV off for Schottky and Frenkel pairs, nearly all in halides, and a like calculation of neutral oxygen vacancies was 0.8 eV off. All those tests but the oxygen vacancies' had VASP's energies for the supercells, and not our DFT code's. The cells weren't relaxed again in our DFT code, which would usually change the energies only slightly. A capture's relaxation and emission peak are more sensitive to that."}, "notes": ["Charges from 0 to −2 were calculated, in a supercell of 96 atoms whose images lie 11.2 Å apart. There, at one mean-value k-point, away from Γ, VASP relaxed seven defect structures with PBEsol, and then, with r²SCAN+rVV10, the best at each charge that the defect held. A relaxation stops, often at its first step in the second functional, once it is predicted to gain under 4 meV more in the first or 8 meV in the second, and that gain is counted. One that runs out of steps may have up to 50 meV left. The size correction (after Kumagai and Oba) uses a static permittivity of 8 to 23 by axis.", "O₂ is taken as no richer than at 1000 K and 1 bar, and all else is at 0 K.", "The remaining notes are on the crystal's structure and ground state.", "A real form can lie above another if it is made at high pressure or temperature. DFT can also misrank two forms, as r²SCAN puts rutile above anatase, and hcp Co above bcc.", "The gap in r²SCAN+rVV10 is typically 20 to 30% too narrow, by our tests."], "caution": "Some of these results are doubtful; see the notes after them.", "structure": {"cell": {"a": 5.359, "b": 5.61, "c": 12.159}, "sites": [["Te", "8c", 0.0205, 0.123, 0.1177], ["O", "8c", 0.139, 0.1697, 0.9715], ["O", "8c", 0.2137, 0.0808, 0.6666]], "relaxed_in": "r²SCAN+rVV10", "starting_structure": "a measured one from the Crystallography Open Database"}, "values": {"host_band_gap_eV": 3.29, "stable_charges": [0, -2], "further_charges_may_be_stable": true, "transition_levels": [{"charges": "0/-2", "above_valence_band_eV": 2.36, "below_conduction_band_eV": 0.93}], "formation_energy_with_fermi_level_at_valence_band_top_eV": {"0": 1.87, "-1": 4.25, "-2": 6.59}, "formation_energy_with_fermi_level_in_mid_gap_eV": 1.87, "growth_for_these_energies": {"favours_the_defect": "most", "chemical_potentials_from_elements_at_0_K_eV": {"Sn": -2.73, "Te": 0.0}, "in_equilibrium_with": ["solid SnTe₃O₈ from the Materials Project"]}, "capture_of_a_carrier": {"charge_before": -2, "captures": "hole", "zero_phonon_line_eV": 2.34, "relaxation_energy_eV": 1.0, "mean_phonon_energy_meV": 47, "huang_rhys_factor": 21.3, "classical_barrier_to_nonradiative_capture_eV": 0.46, "emission_peak_if_radiative_eV": 1.35, "emission_width_at_300_K_eV": 0.6}}, "ground_state": {"method": "r²SCAN+rVV10", "program": "our DFT code", "energy_above_hull_meV_per_atom": 7, "magnetic_order": "none"}, "notes_on_the_results": {"notes": ["Aligned by the mean electrostatic potential, HSE06's valence-band top lies 0.47 eV below r²SCAN+rVV10's, and its conduction-band bottom 0.28 eV above r²SCAN+rVV10's, whose gap is 2.55 eV with the supercell's settings. These values leave out spin–orbit coupling, which narrows the ground state's gap by 0.07 eV. Unless it is said below, a deep level stays put while those edges move, so its depth changes by that edge's shift.", "The formation energies and levels are from single points in our DFT code with r²SCAN+rVV10, at the same k-point, on the structures that VASP relaxed: the perfect cell's and the defect's at charges of 0, −1 and −2. The elements' energies are our DFT code's too, as the chemical potentials are. The structures, the spins, the orbitals that decide which states count and the relaxation that follows a capture are VASP's. So are r²SCAN's own gap and band edges above.", "The level (0/−2) takes more than one electron at once, but there the charge −1 lies 0.02 eV higher, so near that a negative U isn't shown.", "At a charge of −2, it has 4 O at 2.17 to 2.38 Å, where Te had 4 O at 1.91 to 2.15 Å. At a charge of 0, it has 5 O at 2.01 to 2.16 Å, where Te had 4 O at 1.91 to 2.15 Å, and lies 0.4 Å off the site.", "At a charge of −2 the defect can capture a hole from the valence-band top, which frees 2.34 eV. The atoms then move, by 5.2 amu^½ Å in mass-weighted distance, and give 1.00 eV to phonons, so the emission peaks at 1.35 eV. Of that relaxation, 0.24 eV is the correction for the cell's size, mostly for the ions' polarisation beyond it. The motion and its forces are only those within the cell. By the forces that set off that motion, the phonons' mean energy is 47 meV, and so the Huang–Rhys factor is 21. That makes the band 0.51 eV wide at half its height in the cold, and 0.60 eV at 300 K. The two states' parabolas cross 0.46 eV up, which is the classical barrier to capture without light. Any error in HSE06's gap passes into these energies. This capture is at the level (−1/−2), 2.34 eV above the valence-band top and 0.95 eV below the conduction-band bottom. That isn't among the levels above, since the state at a charge of −1 misses being stable by 0.02 eV where it comes nearest. In that state, with one unpaired electron and 47% of the atoms' spin on one Sn, it has 5 O at 2.07 to 2.45 Å, where Te had 5 O at 1.91 to 2.59 Å. Stiff modes rule the phonons' mean energy, so the Huang–Rhys factor is a lower bound. In our tests in GaN, this method's emission peaks were 0.15 to 0.9 eV too low.", "No run was made at a positive charge, since the search stops where PBEsol shows no level of the defect's own for more holes, so such a state isn't ruled out.", "Only the nearest neighbours are listed, so longer bonds may be left out. HSE06 often makes so wide a gap too narrow, by a few tenths of an eV or, in the widest, by over 2 eV, so levels may lie further from one edge or both than is given, and one just inside the true gap may be missed. The edges' error also passes into the formation energies of charged states, and of those with a shallow or localised carrier.", "The remaining notes are on the crystal's structure and ground state.", "The crystal lies 7 meV per atom above another structure of this formula, a measured one (COD 1530871) in space group P4_32_12, whose strongest bonds, judged by their lengths, form a three-dimensional network."]}, "run_times": {"this_property": ["Our DFT code, r²SCAN single point, 2 runs (24 atoms): 9 s (24 k-points) and 24 s (100 k-points) on 4 vCPUs (AMD EPYC).", "Our DFT code, r²SCAN single point with band energies (24 atoms, 24 k-points, bands at 70 k-points): 13 s on 16 vCPUs (AMD EPYC).", "Our DFT code, r²SCAN single point with band energies, 2 runs (24 atoms): 12 s (24 k-points, bands at 12 k-points) and 24 s (64 k-points, bands at 4 k-points) on 4 vCPUs (AMD EPYC).", "Our DFT code, HSE06 single point with band energies (24 atoms, 24 k-points, bands at 1 k-point): 91 s on 16 vCPUs (AMD EPYC).", "Our DFT code, r²SCAN DFPT Γ-point phonons, permittivity and Born charges with their ground state (24 atoms, 48 k-points, further k-points of its own for the field's response): 84 s on 16 vCPUs (AMD EPYC).", "pydefect, finite-size charge corrections, 8 runs: 2 to 3 s each on 4 vCPUs (AMD EPYC), summing to 23 s.", "Our DFT code, r²SCAN+rVV10 single point, 4 runs (96 atoms, 1 k-point): from 27 s to 55 s (spin-polarised, charged cell) on 4 vCPUs (Intel Xeon), summing to 2.4 min.", "Our DFT code, r²SCAN+rVV10 single point with band energies (24 atoms, 64 k-points, bands at 4 k-points): 16 s on 4 vCPUs (Intel Xeon).", "Its runs, timed or not, include those on the perfect crystal, and any on an element, but not those behind its hull of competing phases."]}}